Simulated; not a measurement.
{"formula": "TaV2Sn", "space_group": "P4/mmm", "property": "magnetocrystalline anisotropy and orbital moments", "method": {"name": "r²SCAN with spin–orbit coupling, in the projected form, by second variation, summed by tetrahedra", "program": "dft", "known_error": "On 20 ferromagnetic metals in our tests, given their measured structures and orders, it had the measured easy direction for 16 and the anisotropy constant within a factor of two for 10, but another order can reverse its sign. r²SCAN has no unique form for spins that can tilt. On 60 random magnets with small cells, in the DFT code but with smearing, older PAW data and coarser k-meshes, the spin–orbit part in its multicollinear form, which we trust less, differed from the projected form's by a median of 21%, and had the other sign for 6. In the projected form, second variation came within 10% of self-consistent runs for 56 of the 58 of those that had both."}, "notes": ["With so heavy an element, second variation can be a third off a self-consistent result.", "The anisotropy is for 0 K, and includes the dipolar energy. We haven't tested the orbital moments against measurements.", "The remaining notes are on the crystal's structure and ground state.", "r²SCAN can give a metal moments that are too large, or that the real one lacks, and can choose the wrong order.", "r²SCAN's large moments on V made several metals' volumes over 5% too large in our tests."], "values": {"anisotropy_constant_MJ_per_m3": -0.82, "anisotropy_energy_meV_per_magnetic_atom": -0.17, "easy_plane_at_right_angles_to": "c", "direction_is_clear_of_the_k_point_error": true, "orbital_moments_μB": {"spins along c": {"V": -0.071}, "spins along a": {"V": -0.058}}}, "structure": {"cell": {"a": 3.351, "c": 5.998}, "sites": [["Ta", "1a", 0, 0, 0], ["V", "2h", 0.5, 0.5, 0.233], ["Sn", "1b", 0, 0, 0.5]], "relaxed_in": "r²SCAN", "starting_structure": "a calculated one from the Alexandria database"}, "ground_state": {"method": "r²SCAN", "program": "dft", "energy_above_hull_meV_per_atom": 42, "magnetic_order": "antiferromagnetic"}, "notes_on_the_results": {"notes": ["In the calculated order, spins are opposed in all of the V–V pairs at 2.80 Å and in all at 3.20 Å. The real crystal's pattern can be another.", "Spin–orbit coupling is added to the collinear state by second variation. In r²SCAN the spin moments within atomic spheres are V ±1.68 μB.", "The spins lie in the plane at right angles to c. Along c they cost 0.171 meV per magnetic atom more, so K = −0.82 MJ/m³, to within about 0.04 from the k-points and how they are summed.", "In meV per magnetic atom, the energy along a less that along c is made of −0.157 from spin–orbit coupling in second variation with smearing, −0.006 from removing the smearing and −0.008 from the dipolar fields between the atoms (without a sample's shape). Half the change in each element's spin–orbit energy is Ta −0.027, V +0.095, Sn −0.199. That splits what two elements cause together equally between them, and would add up to the first part if second order were exact.", "Orbital moments are means over a site's atoms, projected on orthogonalised (Löwdin) atomic orbitals, in second variation, and positive where parallel to the atom's spin.", "The dipolar part is summed over the spin density of the run without spin–orbit coupling. It leaves out each atom's field on itself, taking an atom to be all the points that lie nearest to it. With touching spheres as the atoms, it would be −0.009 meV per magnetic atom, in place of −0.008.", "In its projected form, r²SCAN sees the spin density only along the direction that is being tested, so a tilt of the spins away from that direction has no exchange field.", "The finest k-mesh has 10,368 points. The directions' energies are summed on it by tetrahedra, which have no smearing but converge more slowly with the k-mesh. The density, the spin and orbital moments and the elements' shares have a Gaussian smearing of 0.1 eV. The PAW data and the cutoff, of 429 eV, are the defaults of the DFT code."]}, "run_times": {"this_property": ["r²SCAN single point (8 atoms, 384 k-points, spin-polarised): 19 s on 4 vCPUs (Intel Xeon).", "NumPy and SciPy, dipolar sum over the spin density: 3 s on 4 vCPUs (Intel Xeon).", "r²SCAN single point with force-theorem magnetic anisotropy, continued from the converged state, 2 runs (8 atoms, 384 k-points, spin-polarised): 2.6 min (3,072-point k-mesh for the non-self-consistent bands) and 5.4 min (10,368-point k-mesh for the non-self-consistent bands) on 4 vCPUs (Intel Xeon).", "Together these used 33 vCPU-minutes."]}}